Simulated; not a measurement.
{"formula": "NaTl2PaS4", "space_group": "P2/m", "property": "band gap", "method": {"name": "HSE06, without phonons or spin–orbit coupling, but for the values that name the coupling", "program": "dft", "known_error": "In our three tests on gaps that end in an empty f level, HSE06 without spin–orbit coupling lay 0 to 1.1 eV above the measured optical gap."}, "notes": ["HSE06's band edges were sought on its k-mesh, at points where the ground state's bands lie at or near their edges, and where its own levels pointed to a narrower gap. So a place that symmetry doesn't fix is usually taken from those bands, and is only rough.", "The change that spin–orbit coupling makes to the gap is from HSE06 made self-consistent with it.", "Coordinates of k are in the reciprocal axes of the conventional cell.", "The remaining notes are on the crystal's structure and ground state.", "Few compounds of Pa have been made, so a missing competing phase is likelier than usual."], "structure": {"cell": {"a": 6.864, "b": 4.091, "c": 7.724, "beta": 107.11}, "sites": [["Na", "1a", 0, 0, 0], ["Tl", "1f", 0, 0.5, 0.5], ["Tl", "1g", 0.5, 0, 0.5], ["Pa", "1e", 0.5, 0.5, 0], ["S", "2m", 0.2835, 0, 0.8014], ["S", "2n", 0.2661, 0.5, 0.2029]], "relaxed_in": "r²SCAN+rVV10", "starting_structure": "a calculated one from the Alexandria database"}, "values": {"band_gap_eV": 1.72, "gap_type": "indirect", "valence_top_at": "zone-boundary point k = (0, 0, 0.5)", "conduction_bottom_at": "near k = (0.5, 0.33, −0.5)", "least_direct_gap_eV": 2.25, "least_direct_gap_at": "zone-boundary point k = (0, 0.5, 0)", "band_gap_with_spin_orbit_eV": 1.54, "least_direct_gap_with_spin_orbit_eV": 1.96}, "ground_state": {"method": "r²SCAN+rVV10", "program": "dft", "energy_above_hull_meV_per_atom": 0, "band_gap_eV": 1.09, "band_gap_with_spin_orbit_eV": 0.86, "magnetic_order": "none"}, "run_times": {"this_property": ["HSE06 single point with band energies, 2 runs (8 atoms): 23 s (24 k-points, bands at 2 k-points) and 88 s (72 k-points, bands at 6 k-points) on 16 vCPUs (AMD EPYC).", "HSE06+SOC single point with band energies (8 atoms, 24 k-points, bands at 2 k-points): 2.1 min on 16 vCPUs (AMD EPYC).", "Together these used 63 vCPU-minutes."]}}